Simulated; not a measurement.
{"formula": "CrIrAl2", "space_group": "Fm-3m", "property": "plasma frequency and Fermi velocity", "method": {"name": "r²SCAN", "program": "The DFT code and BoltzTraP2 26.3.1", "known_error": "In our tests on 28 metals, its plasma frequencies missed the measured ones by 13% in the median and were mostly too high, most of all in the magnets Fe and FeSn, at 1.7 and 2.6 times the measured."}, "notes": ["BoltzTraP2 interpolated the bands from 120 irreducible k-points. The sums over the Fermi surface are at 300 K, without spin–orbit coupling. The plasma frequency is Drude's, unscreened. All electrons are taken to have one mean free path λ, which isn't calculated. Correlations that make electrons heavier are left out.", "These are the figures of the magnetic order that is given, and can change much with that order.", "The remaining notes are on the crystal's structure and ground state.", "r²SCAN can give a metal moments that are too large, or that the real one lacks, and can choose the wrong order."], "structure": {"cell": {"a": 6.035}, "sites": [["Cr", "4a", 0, 0, 0], ["Ir", "4b", 0.5, 0.5, 0.5], ["Al", "8c", 0.25, 0.25, 0.25]], "relaxed_in": "r²SCAN", "starting_structure": "a calculated one from the Alexandria database"}, "values": {"plasma_frequency_eV": 3.88, "rms_fermi_velocity_1e5_m_per_s": 4.95, "resistivity_times_mean_free_path_1e-16_ohm_m2": 21.3, "spin_polarisation_of_current_percent": 19}, "ground_state": {"method": "r²SCAN", "program": "dft", "energy_above_hull_meV_per_atom": 0, "magnetic_order": "ferromagnetic"}, "notes_on_the_results": {"notes": ["The mean plasma frequency is 3.00 eV for the majority spin and 2.47 eV for the minority spin, which add in squares. In these sums the two spins have 0.28 and 0.05 states per eV and atom, with root-mean-square velocities of 4.14 and 8.19 × 10⁵ m/s. With one relaxation time, the current's spin polarisation is 19%, in favour of the majority spin."]}, "run_times": {"this_property": ["r²SCAN single point with band energies, 3 runs (4 atoms, 16×16×16 k-mesh, spin-polarised): from 11 s (bands at 56 k-points) to 15 s (bands at 320 k-points) on 4 vCPUs (AMD EPYC), summing to 40 s.", "BoltzTraP2, band interpolation and Boltzmann transport, 2 runs (4 atoms, 9 bands): 18 s (120 irreducible k-points) and 19 s (56 irreducible k-points) on 4 vCPUs (AMD EPYC).", "Together these used 5.1 vCPU-minutes."]}}